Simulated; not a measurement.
{"formula": "CdBiSb", "space_group": "P1", "property": "orbital make-up of the electronic states", "method": {"name": "r²SCAN+rVV10, with Löwdin's projections of the states", "program": "our DFT code", "known_error": "In our tests on 61 crystals, our DFT code and VASP agreed within 0.05 eV on a centre and 1 point on a share nine times in ten, but another choice of orbitals often changes a share by 10 to 60% of itself, and typically moves a centre by 0.1 eV, or by 0.3 for an early metal's d and 0.7 for a metal's p."}, "notes": ["Our DFT code projects the states on free atoms' orbitals, made orthogonal by Löwdin's method, and our own script averages over energy, so counts and shares are approximate.", "A shell's centre is the mean energy of the middle 80% of its filled states, over all its element's atoms, and its marks are the means around their 10% and 90% points. Its count includes its share of the bonds, so a formally empty shell has one too.", "In our tests against measurement (in arXiv:1505.05245 and arXiv:2007.11150), r²SCAN put the d states of Zn and Cd 1.6 to 3.2 eV too high.", "Energies are from the Fermi level, and states are counted down to −17 eV. A shell may have gaps between its marks, so its centre is a mean and needn't be a level. Weight in a distant band can pull a mark far out, and the centre too.", "Densities of states are of both spins, and are converged to about 5%, except beside narrow peaks and in dips. Those at the Fermi level are averaged over about 0.1 eV, so beside a steep edge they take in its tail.", "The rest of the states lies in shells that aren't named, such as most elements' outer s, or in no orbital, as between the atoms. Most metals' empty p shells aren't projected on, so their neighbours' counts and shares take in part of that weight.", "These states are calculated without spin–orbit coupling, which would split Bi 6p and Sb 5p."], "caution": "The crystal's structure or ground state is in some doubt; see the notes after the results.", "structure": {"cell": {"a": 4.459, "b": 6.321, "c": 6.393, "alpha": 81.84, "beta": 74.68, "gamma": 74.43}, "sites": [["Cd", "1a", 0, 0, 0], ["Cd", "1a", 0.0344, 0.6888, 0.653], ["Bi", "1a", 0.5306, 0.4385, 0.9033], ["Bi", "1a", 0.9931, 0.3468, 0.3372], ["Sb", "1a", 0.5031, 0.0773, 0.6016], ["Sb", "1a", 0.4957, 0.7832, 0.2471]], "relaxed_in": "r²SCAN+rVV10", "starting_structure": "a calculated one from the Alexandria database"}, "values": {"filled_shells": {"Cd 4d": {"electrons_per_atom": 10.0, "centre_eV": -9.1, "lower_mark_eV": -9.5, "upper_mark_eV": -8.7}, "Bi 6s": {"electrons_per_atom": 1.9, "centre_eV": -10.95, "lower_mark_eV": -12.5, "upper_mark_eV": -6.0}, "Bi 6p": {"electrons_per_atom": 3.3, "centre_eV": -2.73, "lower_mark_eV": -7.1, "upper_mark_eV": -0.6}, "Sb 5s": {"electrons_per_atom": 1.8, "centre_eV": -9.11, "lower_mark_eV": -11.4, "upper_mark_eV": -4.5}, "Sb 5p": {"electrons_per_atom": 3.6, "centre_eV": -2.75, "lower_mark_eV": -6.7, "upper_mark_eV": -0.7}}, "states_at_the_fermi_level_per_eV_per_atom": 0.41, "mean_states_per_eV_per_atom_in_ranges_from_the_fermi_level": {"−1.5 to 0 eV": 0.52, "−0.3 to 0 eV": 0.43, "0 to 0.3 eV": 0.41, "0 to 1.5 eV": 0.41}, "shares_at_the_fermi_level_percent": {"Bi 6p": 42, "Sb 5p": 36, "Sb 5s": 3, "Bi 6s": 3, "Cd 4d": 1, "the rest": 15}, "states_at_the_fermi_level_per_eV_per_atom_of_its_element": {"Cd 4d": 0.011, "Bi 6s": 0.035, "Bi 6p": 0.52, "Sb 5s": 0.036, "Sb 5p": 0.45}}, "ground_state": {"method": "r²SCAN+rVV10", "program": "our DFT code", "energy_above_hull_meV_per_atom": 110, "magnetic_order": "none"}, "notes_on_the_results": {"notes": ["Within 1.5 eV of the Fermi level the density of states, per eV and atom and averaged over about 0.1 eV, is highest (0.64) at −1.45 eV. Within 1.5 eV of the Fermi level it is lowest (0.36) at +0.75 eV.", "The remaining notes are on the crystal's structure and ground state.", "Started from a learned potential's guess instead, DFT relaxes the crystal into another form, with space group P1 and 30.38 Å³ per atom, which is 6 meV per atom lower, and which the energy above the hull doesn't count."]}, "run_times": {"this_property": ["Our DFT code, r²SCAN+rVV10 single point with density of states (6 atoms, 324 k-points, 1,936-point k-mesh for the density of states): 75 s on 16 vCPUs (AMD EPYC)."]}}